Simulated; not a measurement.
{"formula": "GaAlN2", "space_group": "Pmc2_1", "property": "orbital make-up of the electronic states", "method": {"name": "r²SCAN, with Löwdin's projections of the states", "program": "our DFT code", "known_error": "In our tests on 61 crystals, our DFT code and VASP agreed within 0.05 eV on a centre and 1 point on a share nine times in ten, but another choice of orbitals often changes a share by 10 to 60% of itself, and typically moves a centre by 0.1 eV, or by 0.3 for an early metal's d and 0.7 for a metal's p."}, "notes": ["Our DFT code projects the states on free atoms' orbitals, made orthogonal by Löwdin's method, and our own script averages over energy, so counts and shares are approximate.", "A shell's centre is the mean energy of the middle 80% of its filled states, over all its element's atoms, and its marks are the means around their 10% and 90% points. Its count includes its share of the bonds, so a formally empty shell has one too.", "What a shell has below the lowest energy that is counted, as in the 2s bands of N, O and F, is left out, so its count can be short.", "Energies are from the valence-band top, and states are counted down to −12 eV, or −17 for Ga 4s. A shell may have gaps between its marks, so its centre is a mean and needn't be a level. Weight in a distant band can pull a mark far out, and the centre too.", "The shares of the highest filled and the lowest empty state are means over any states that are degenerate with them. Those within 0.3 eV can differ, since a flatter band nearby can outweigh that state.", "The remaining notes are on the crystal's structure and ground state.", "The gap in r²SCAN is typically 20 to 30% too narrow, by our tests."], "caution": "Some of these results are doubtful; see the notes after them.", "structure": {"cell": {"a": 3.145, "b": 5.438, "c": 5.093}, "sites": [["Ga", "2a", 0, 0.1683, 0], ["Al", "2b", 0.5, 0.3342, 0.4995], ["N", "2a", 0, 0.1734, 0.385], ["N", "2b", 0.5, 0.3404, 0.8712]], "relaxed_in": "r²SCAN", "starting_structure": "an ordered model of a disordered alloy, made by putting other elements into a structure from the Materials Project or the Crystallography Open Database and relaxing it with the learned potential PET-OMat"}, "values": {"filled_shells": {"Ga 4s": {"electrons_per_atom": 0.7, "centre_eV": -6.94, "lower_mark_eV": -15.2, "upper_mark_eV": -3.0}, "Ga 4p": {"electrons_per_atom": 0.9, "centre_eV": -2.92, "lower_mark_eV": -5.4, "upper_mark_eV": -1.0}, "Al 3p": {"electrons_per_atom": 0.8, "centre_eV": -3.06, "lower_mark_eV": -5.6, "upper_mark_eV": -1.2}, "N 2p": {"electrons_per_atom": 4.4, "centre_eV": -2.48, "lower_mark_eV": -5.4, "upper_mark_eV": -0.7}}, "shares_within_0.3_eV_of_the_valence_band_top_percent": {"N 2p": 93, "Ga 4p": 2, "Al 3p": 1, "the rest": 4}, "shares_within_0.3_eV_of_the_conduction_band_bottom_percent": {"Ga 4s": 29, "N 2p": 7, "Ga 4p": 3, "Al 3p": 2, "the rest": 60}, "shares_of_the_highest_filled_state_percent": {"N 2p": 94, "Ga 4p": 2, "the rest": 4}, "shares_of_the_lowest_empty_state_percent": {"Ga 4s": 32, "N 2p": 3, "Al 3p": 1, "the rest": 65}}, "ground_state": {"method": "r²SCAN", "program": "our DFT code", "energy_above_hull_meV_per_atom": 3, "magnetic_order": "none"}, "notes_on_the_results": {"notes": ["The rest of the states lies in shells that aren't named, such as most elements' outer s, or in no orbital, as between the atoms. At the conduction-band bottom it is so large that the named shells are a poor description."]}, "run_times": {"this_property": ["Our DFT code, r²SCAN single point with density of states (8 atoms, 200 k-points, 1,980-point k-mesh for the density of states): 11 s on 16 vCPUs (AMD EPYC)."]}}